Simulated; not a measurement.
{"formula": "HfTi3Al2", "space_group": "P-3m1", "property": "plasma frequency and Fermi velocity", "method": {"name": "r²SCAN", "program": "The DFT code and BoltzTraP2 26.3.1", "known_error": "In our tests on 28 metals, its plasma frequencies missed the measured ones by 13% in the median and were mostly too high, most of all in the magnets Fe and FeSn, at 1.7 and 2.6 times the measured."}, "notes": ["BoltzTraP2 interpolated the bands from 231 irreducible k-points. The sums over the Fermi surface are at 300 K, without spin–orbit coupling. The plasma frequency is Drude's, unscreened. All electrons are taken to have one mean free path λ, which isn't calculated. Correlations that make electrons heavier are left out."], "values": {"plasma_frequency_eV": 3.37, "rms_fermi_velocity_1e5_m_per_s": 2.84, "resistivity_times_mean_free_path_1e-16_ohm_m2": 12.8, "lowest_plasma_frequency_eV": 3.05, "highest_plasma_frequency_eV": 3.93, "resistivity_times_mean_free_path_along_best_axis_1e-16_ohm_m2": 10.0, "resistivity_times_mean_free_path_along_worst_axis_1e-16_ohm_m2": 14.9}, "structure": {"cell": {"a": 4.599, "c": 5.66}, "sites": [["Hf", "1a", 0, 0, 0], ["Ti", "1b", 0, 0, 0.5], ["Ti", "2d", "1/3", "2/3", 0.2584], ["Al", "2d", "1/3", "2/3", 0.7489]], "relaxed_in": "r²SCAN", "starting_structure": "a calculated one from the Alexandria database"}, "ground_state": {"method": "r²SCAN", "program": "dft", "energy_above_hull_meV_per_atom": 31, "magnetic_order": "none"}, "notes_on_the_results": {"notes": ["The plasma frequency is 3.05 eV in the ab plane and 3.93 along c, with a root mean square of 3.37. On their own k-mesh, these sums have 0.93 states per eV and atom at the Fermi level.", "The resistivity times λ is 14.9 × 10⁻¹⁶ Ω m² in the ab plane and 10.0 along c, with a harmonic mean of 12.8."]}, "run_times": {"this_property": ["r²SCAN single point with band energies, 2 runs (6 atoms, 525 k-points): 11 s (bands at 94 k-points) and 16 s (bands at 231 k-points) on 4 vCPUs (AMD EPYC).", "r²SCAN single point with band energies (6 atoms, 525 k-points, bands at 320 k-points): 7 s on 16 vCPUs (AMD EPYC).", "BoltzTraP2, band interpolation and Boltzmann transport, 2 runs (6 atoms, 5 bands): 3 s (94 irreducible k-points) and 4 s (231 irreducible k-points) on 4 vCPUs (AMD EPYC).", "Together these used 4.1 vCPU-minutes."]}}